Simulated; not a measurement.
{"formula": "TiPd3In2", "space_group": "Cmmm", "property": "relaxed structure and formation energy", "method": {"name": "r²SCAN", "program": "dft", "known_error": "On alloys and other crystals with few anions or none in our tests, it missed measured formation enthalpies by 0.05 eV per atom and volumes by 1.5% on average. Its competing phases and elements may have used any of our builds. Put on one zero, their energies agreed within 0.13 meV per atom in nine of ten, but about one magnetic run in fifty ended in another state."}, "notes": ["A learned potential took the relaxation's first steps, and DFT finished it. No distortion of lower symmetry was looked for, except any that an order of spins or orbitals brings, so the crystal may be unstable against one.", "The hull is built from a list of measured and predicted phases of these elements, in the same method. Most of those were relaxed by a learned potential and then loosely by DFT, which in a few left the potential's cell as it was.", "In our tests the cohesive energies of 22 transition metals missed by 0.4 eV per atom on average, and a compound carries its elements' errors in proportion.", "The states at the Fermi level are averaged over about 0.1 eV.", "A label such as Pd1 counts that element's sites, in the structure's order.", "The formation energy is relative to ω-Ti (lower in r²SCAN than its usual form), fcc Pd (ferromagnetic in r²SCAN, unlike the real metal; the moments lower that metal by about 10 meV per Pd atom) and tetragonal In.", "Our list of phases has no other structure of this formula, so none was compared."], "values": {"formation_energy_eV_per_atom": -0.6, "energy_above_hull_meV_per_atom": 4, "cohesive_energy_eV_per_atom": 4.23, "band_gap_eV": 0.0, "states_at_fermi_level_per_eV_per_atom": 0.37, "unenhanced_sommerfeld_coefficient_mJ_per_K2_per_mol_of_atoms": 0.87, "density_g_per_cm3": 9.76, "volume_Å3_per_atom": 16.92, "magnetic_order": "none", "dimensions_of_bonding": 3, "is_polar": false, "nearest_neighbours_Å": {"Ti–Pd": 2.64, "Pd–In": 2.78}, "neighbours": {"Ti": "8 Pd (2 at 2.64, 4 at 2.71 and 2 at 2.74 Å), 4 In at 3.21 Å and 2 Ti at 3.32 Å", "Pd1": "2 Ti at 2.74 Å, 6 In (2 at 2.78, 2 at 2.82 and 2 at 2.83 Å) and 6 Pd (1 at 3.15, 1 at 3.28 and 4 at 3.35 Å)", "Pd2": "3 Ti (1 at 2.64 and 2 at 2.71 Å), 5 In at 2.79 to 3.02 Å and 3 Pd (1 at 2.86 and 2 at 3.05 Å)", "In1": "8 Pd (4 at 2.78 and 4 at 2.83 Å), 4 Ti at 3.21 Å and 2 In at 3.21 Å", "In2": "8 Pd (4 at 2.82 and 4 at 3.02 Å) and 6 In (2 at 3.21 and 4 at 3.25 Å)", "In3": "8 Pd (2 at 2.79, 2 at 2.83 and 4 at 2.90 Å), 2 Ti at 3.21 Å and 4 In (2 at 3.23 and 2 at 3.25 Å)"}, "lowest_mixture_of_other_formulas": [{"formula": "Pd2TiIn", "space_group": "Fm-3m", "share_of_atoms": 0.667, "formation_energy_eV_per_atom": -0.619, "structure_is_from": "the Materials Project"}, {"formula": "Pd13In9", "space_group": "P-3m1", "share_of_atoms": 0.175, "formation_energy_eV_per_atom": -0.588, "structure_is_by_analogy": true}, {"formula": "Pd2In3", "space_group": "P-3m1", "share_of_atoms": 0.159, "formation_energy_eV_per_atom": -0.556, "structure_is_from": "the Materials Project"}], "energy_above_that_mixture_meV_per_atom": 4}, "structure": {"cell": {"a": 4.579, "b": 13.796, "c": 6.428}, "sites": [["Ti", "4i", 0, 0.1627, 0], ["Pd", "4k", 0, 0, 0.2449], ["Pd", "8n", 0, 0.3233, 0.2228], ["In", "2b", 0.5, 0, 0], ["In", "2c", 0.5, 0, 0.5], ["In", "4j", 0, 0.1675, 0.5]], "relaxed_in": "r²SCAN", "before_relaxation": {"source": "a calculated one from the Alexandria database", "space_group": "Cmmm", "cell": {"a": 4.618, "b": 13.915, "c": 6.476}, "sites": [["Ti", "4i", 0, 0.1629, 0], ["Pd", "4k", 0, 0, 0.2422], ["Pd", "8n", 0, 0.3233, 0.2225], ["In", "2b", 0.5, 0, 0], ["In", "2c", 0.5, 0, 0.5], ["In", "4j", 0, 0.1671, 0.5]]}}, "notes_on_the_results": {"notes": ["The relaxed crystal is itself among the listed phases, one from Alexandria.", "No lower state came from starting with parallel or opposed spins."]}, "run_times": {"relaxation_and_ground_state": ["The learned potential PET-MAD, first guess at the structure, which DFT may not use (12 atoms): 17 s on 4 vCPUs (AMD EPYC).", "r²SCAN single point, 8 runs (12 atoms): from 10 s (192 k-points, light settings) to 25 s (160 k-points, spin-polarised, light settings) on 4 vCPUs (AMD EPYC), summing to 2.3 min.", "r²SCAN single point, 4 runs (24 atoms, spin-polarised, light settings): from 16 s (80 k-points) to 33 s (96 k-points) on 16 vCPUs (AMD EPYC), summing to 85 s.", "r²SCAN relaxation (12 atoms, 192 k-points, 5 steps): 12 s on 16 vCPUs (AMD EPYC).", "r²SCAN single point with band energies (12 atoms, 216 k-points, bands at 214 k-points): 17 s on 16 vCPUs (AMD EPYC).", "Together these used 41 vCPU-minutes."]}}